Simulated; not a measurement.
{"property": "formation energy and charge levels of a defect in a 2D semiconductor or insulator", "host": "monolayer WSSe (Janus 2H)", "formula": "WSSe", "defect": "an adatom of Bi on the Se face", "symbol": "Bi_ad", "series": ["Adatoms on the Se face, in monolayer WSSe, with what is put in changing", "Monolayers with Bi as an adatom, with the host changing"], "method": "Plane-wave PAW DFT in our DFT code, on a free-standing monolayer that repeats only in its plane, with no symmetry and no vibrations. r²SCAN+rVV10 made 107 rough relaxations in a cell of 48 sites at one k-point, from different sites, remade bonds, random moves and net spins, and from the lowest neutral shapes among 120 relaxations in a learned potential. The search had no starts from the learned potential PET-MAD. In 3,051 other cases its starts gave a neutral form over 0.1 eV (4% of a typical gap) below the other first starts' in 1.0%, and such a form of another defect in 2.4%. That test covered only neutral states. r²SCAN+rVV10 relaxed the lowest few at each charge in the main cell of 108 sites at Γ, and HSE06, which has no dispersion here, relaxed the lowest few of those, and each charge's shape at the next. r²SCAN+rVV10 also tried HSE06's lowest. rev-vdW-DF2 relaxed only r²SCAN+rVV10's lowest, or failing that HSE06's. Each of these three functionals has its own lattice, which is held. Forces were brought under 0.025 eV/Å. The charges from −2 to +2 were tried. The screened hybrid is a single point on HSE06's structure. It is r²SCAN with a share of exact exchange that follows the sheet's calculated screening, from 7% at short range to 100% at long range. Spin–orbit coupling is only in the values that name it, which are single points with any moment along the normal. Each listed charge's lowest state in the main cell was tested by our DFT code's search for lower electronic states. A charged cell is corrected to a lone defect by our own form of the dielectric-slab correction (after Komsa and others, Phys. Rev. X 4, 031044), with r²SCAN+rVV10's static polarisabilities and the far atoms' potentials.", "lab_check_and_known_error": "This kind missed its lab check for levels, sites and ionisation energies, and passed it for the type of doping. The levels were measured by tunnelling in Mo and W dichalcogenides on substrates, while these sheets are free, and are themselves uncertain by 0.1 to 0.35 eV. With spin–orbit shifts added, HSE06's one-electron levels missed 21 measured depths by 0.30 eV on average (14% of the gap, against a mark of 10%), mostly by being shallower, and ordered 87% of clearly different pairs rightly. Its charge transition levels missed 12 by 0.29 eV (15%), the screened hybrid's by 0.27 (14%), and both ordered only 55% rightly. HSE06 had the measured type of doping in 24 of 26 cases, and the site, shape or spin in 10 of 14, some of them measured on thicker crystals, and two hosts' ionisation energies missed by 3% on average. Before doubtful measurements were set aside those were 25 of 29, 10 of 15 and, for three hosts, 6%. No formation energy was checked against a measurement. In r²SCAN+rVV10, and mostly in Mo and W dichalcogenides, a cell about twice as large moved formation energies and levels by 0.02 eV on average (under 1% of the mean energy or gap), though a shallow carrier's can move by 0.2. In that functional VASP repeated 49 formation energies to 0.02 eV on average (0.7% of their mean size), and 99 levels to under 0.01 eV (0.3% of the gap). In 59 cases from across this kind, a search with three times the starts found an HSE06 state that was over 0.1 eV lower (4% of a typical gap) at 10 of 195 charges, by up to 0.85 eV, though at none in a Mo or W dichalcogenide.", "definitions": "A defect counts as named while its guests stay near their sites and no other atom leaves its own by most of a bond. Other defects of the same atoms, such as swaps, weren't searched in full. Charge transition levels are thermodynamic, between the lowest shapes and spins found at each charge, and include the weakly screened energy of charging a sheet in vacuum. Of the band gaps, only the screened hybrid's and G₀W₀'s have that energy too, so a level just beyond another method's edge (a negative depth) can be inside a free sheet's gap. The screened hybrid's depths can be a few tenths of an eV too large, as its gap is mostly wider than G₀W₀'s and lacks spin–orbit coupling. A substrate or a dielectric would narrow the gap, and make donors and acceptors shallower. A carrier spreads over the cell if its mean weight on the outer half of the atoms is over 60% of that on all. A charge that is only such a carrier isn't counted, and a method that doesn't hold a charge has no value for its levels. A defect that is positive at mid-gap acts as a donor, and one that is negative as an acceptor, while a neutral one may still be a deep trap. There two charges are given where a level lies within 0.1 eV, and a neutral defect's spread carrier counts as given up. The screening length is 2π times the in-plane polarisability. One-electron levels are Kohn–Sham eigenvalues above that method's valence band, aligned by the far atoms with no charge correction. They're among the ten bands on either side of the last filled one, less those that spread over the cell. Without spin or spin–orbit coupling each holds two electrons. HSE06's solid reservoirs have r²SCAN+rVV10's cells, which are scaled to its own minimum unless they hold layers, chains or molecules. In a limit that is rich in one of the host's elements, the monolayer sets the other's, and no further compound is considered. A method in which the monolayer is unstable against its elements has no such limits. Heights count from the bent sheet, and nearest atoms are in Å from the defect's middle, with z along the normal. Moments are Hirshfeld's. A small v is a vacancy.", "notes": ["Bi_ad(+1) ended with other moments in r²SCAN+rVV10 with spin–orbit coupling than it started with.", "Bi_ad(0) has its shortest bond at 3.72 Å in r²SCAN+rVV10, which has dispersion, against HSE06's 4.06.", "Bi_ad(-1) has another spin within 0.05 eV in HSE06, so its spin is undecided.", "Bi_ad(-1) ended with other moments in r²SCAN+rVV10 with spin–orbit coupling than it started with.", "At the charge +2, HSE06 didn't hold a further hole at the defect.", "At the charge -2, HSE06 didn't hold a further electron at the defect.", "In HSE06 the charge +1 is stable over less than 0.15 eV, which is within the method's error.", "In the screened hybrid the charge -1 is stable over less than 0.15 eV, which is within the method's error."], "host_values": {"vacuum": "Energies count from the mean of the two faces' vacuum levels. In HSE06 that of the S face, at positive z, lies 0.74 eV above the Se face's.", "lattice_constants_Å": {"HSE06": [3.222], "r²SCAN+rVV10": [3.234], "rev-vdW-DF2": [3.238]}, "bonds_in_HSE06_Å": {"W–S": [2.41], "W–Se": [2.52]}, "band_gap_eV": {"HSE06": 2.24, "screened hybrid": 2.76, "r²SCAN+rVV10": 1.85, "rev-vdW-DF2": 1.74, "r²SCAN+rVV10 with spin–orbit coupling": 1.58, "G₀W₀ from r²SCAN, on HSE06's structure": 2.54}, "valence_band_from_the_vacuum_eV": {"HSE06": -5.82, "screened hybrid": -6.12, "r²SCAN+rVV10": -5.67, "rev-vdW-DF2": -5.64, "r²SCAN+rVV10 with spin–orbit coupling": -5.43}, "static_screening_length_in_r²SCAN+rVV10_Å": 41.2, "formation_energy_eV_per_formula_unit": {"HSE06": -2.31, "r²SCAN+rVV10": -2.05, "rev-vdW-DF2": -1.95}}, "formation_energy_when_neutral_eV": {"from solid Bi (R-3m)": {"HSE06": 2.25, "r²SCAN+rVV10": 2.27, "rev-vdW-DF2": 2.46}}, "energy_released_as_the_free_neutral_atom_joins_the_sheet_eV": {"HSE06": 0.04, "r²SCAN+rVV10": 0.28, "rev-vdW-DF2": 0.32}, "charge_with_the_Fermi_level_at_mid_gap": {"HSE06": "0", "screened hybrid": "0", "r²SCAN+rVV10": "0", "rev-vdW-DF2": "0"}, "charges_stable_within_the_gap": {"HSE06": [1, 0], "screened hybrid": [1, 0, -1]}, "charge_transition_levels": [{"transition": "(+1/0)", "from_the_vacuum_eV": {"HSE06": -5.71, "screened hybrid": -5.75, "r²SCAN+rVV10": -5.67, "rev-vdW-DF2": -5.61, "r²SCAN+rVV10 with spin–orbit coupling": -5.57}, "above_the_valence_band_eV": {"HSE06": 0.1, "screened hybrid": 0.37, "r²SCAN+rVV10": 0.0, "rev-vdW-DF2": 0.03, "r²SCAN+rVV10 with spin–orbit coupling": -0.14}, "below_the_conduction_band_eV": {"HSE06": 2.13, "screened hybrid": 2.4, "r²SCAN+rVV10": 1.85, "rev-vdW-DF2": 1.72, "r²SCAN+rVV10 with spin–orbit coupling": 1.72}}, {"transition": "(0/-1)", "from_the_vacuum_eV": {"HSE06": -3.32, "screened hybrid": -3.37, "r²SCAN+rVV10": -3.51, "rev-vdW-DF2": -3.84, "r²SCAN+rVV10 with spin–orbit coupling": -3.53}, "above_the_valence_band_eV": {"HSE06": 2.49, "screened hybrid": 2.74, "r²SCAN+rVV10": 2.16, "rev-vdW-DF2": 1.8, "r²SCAN+rVV10 with spin–orbit coupling": 1.9}, "below_the_conduction_band_eV": {"HSE06": -0.26, "screened hybrid": 0.02, "r²SCAN+rVV10": -0.31, "rev-vdW-DF2": -0.05, "r²SCAN+rVV10 with spin–orbit coupling": -0.32}}], "agreement_of_the_methods": "HSE06, r²SCAN+rVV10 and rev-vdW-DF2 agree on the sign of the formation energy from the elements, and span 0.21 eV, or 9% of the largest. HSE06, screened hybrid, r²SCAN+rVV10 and rev-vdW-DF2 agree on its charge at mid-gap. From the vacuum, the 4 functionals' (+1/0) levels span 0.14 eV, or 6% of HSE06's gap. From the vacuum, the 4 functionals' (0/-1) levels span 0.52 eV, or 23% of HSE06's gap.", "states": [{"charge": 1, "method": "HSE06", "net_spin_μB": 2, "structure": "One Bi lies 2.63 Å beyond the sheet's outer plane of atoms, in line with a site of Se along the normal, with 1 Se at 2.70 Å.", "largest_moments_μB": ["Bi 1.77"], "Bader_charges_e": ["Bi +0.58"], "one_electron_levels_in_the_gap_eV": {"HSE06": ["1.26: up, empty, 50% on Bi, 23% on Se, 21% on W, 6% on S", "0.92 (×2): down, empty, 74% on Bi, 13% on Se, 10% on W", "1.71: down, empty, 44% on Bi, 26% on W, 22% on Se, 7% on S"], "r²SCAN+rVV10 with spin–orbit coupling": ["0.19 (×2): empty", "1.28 (×2): empty"]}, "charge_correction_eV": 0.96, "nearest_atoms": ["Bi 0.00 0.00 -4.24", "Se -0.01 0.00 -1.54", "Se 3.23 0.00 -1.62", "Se 1.61 -2.80 -1.62", "Se 1.61 2.81 -1.62", "Se -1.63 -2.80 -1.62", "Se -1.63 2.81 -1.62", "Se -3.25 0.00 -1.62"]}, {"charge": 0, "method": "HSE06", "net_spin_μB": 3, "structure": "One Bi lies 3.61 Å beyond the sheet's outer plane of atoms, in a hollow, with 3 Se at 4.06 Å. No covalent bond's length joins the Bi to the sheet.", "largest_moments_μB": ["Bi 2.82"], "Bader_charges_e": ["Bi +0.04"], "one_electron_levels_in_the_gap_eV": {"HSE06": ["2.23: down, empty, 37% on Bi, 30% on W, 24% on Se, 10% on S"], "r²SCAN+rVV10 with spin–orbit coupling": ["0.41: filled", "1.50: empty", "1.55: empty"]}, "nearest_atoms": ["Bi 0.00 0.00 -5.22", "Se 1.61 0.93 -1.61", "Se -0.01 -1.86 -1.61", "Se -1.62 0.93 -1.61", "Se 3.22 -1.86 -1.61", "Se -0.01 3.72 -1.61", "Se -3.23 -1.86 -1.61"], "next_states_found": [{"higher_by_eV": {"HSE06": 0.42}, "net_spin_μB": 1, "structure": "One Bi lies 2.62 Å beyond the sheet's outer plane of atoms, in line with a site of Se along the normal, with 1 Se at 2.67 Å."}]}, {"charge": -1, "method": "HSE06", "net_spin_μB": 2, "structure": "One Bi lies 2.97 Å beyond the sheet's outer plane of atoms, in a hollow, with 3 Se at 3.47 Å.", "largest_moments_μB": ["Bi 2.04"], "Bader_charges_e": ["Bi -0.22"], "one_electron_levels_in_the_gap_eV": {"HSE06": ["0.53 (×2): up, filled, 85% on Bi, 9% on Se, 5% on W", "1.19: up, filled, 63% on Bi, 16% on Se, 16% on W", "1.87: down, filled, 40% on Bi, 30% on W, 22% on Se, 9% on S"], "r²SCAN+rVV10 with spin–orbit coupling": ["0.50: filled", "1.07: filled", "1.43: filled"]}, "charge_correction_eV": 0.94, "nearest_atoms": ["Bi 0.00 0.00 -4.61", "Se 1.60 0.93 -1.67", "Se 0.00 -1.85 -1.67", "Se -1.61 0.93 -1.67", "Se 3.22 -1.86 -1.63", "Se 0.00 3.73 -1.63", "Se -3.23 -1.86 -1.63"], "next_states_found": [{"higher_by_eV": {"HSE06": 0.0}, "net_spin_μB": 0, "structure": "One Bi lies 2.56 Å beyond the sheet's outer plane of atoms, in line with a site of Se along the normal, with 1 Se at 2.57 Å."}]}], "lowest_neutral_shapes_of_the_search": [{"method": "r²SCAN+rVV10, roughly, in the small cell", "above_the_lowest_eV": 0.0, "net_spin_μB": 3, "structure": "One Bi lies 3.24 Å beyond the sheet's outer plane of atoms, in a hollow, with 3 Se at 3.74 Å. No covalent bond's length joins the Bi to the sheet."}, {"method": "r²SCAN+rVV10, roughly, in the small cell", "above_the_lowest_eV": 0.37, "net_spin_μB": 1, "structure": "One Bi lies 2.60 Å beyond the sheet's outer plane of atoms, in line with a site of Se along the normal, with 1 Se at 2.65 Å."}, {"method": "r²SCAN+rVV10, roughly, in the small cell", "above_the_lowest_eV": 0.48, "net_spin_μB": 1, "structure": "One Bi lies 2.94 Å beyond the sheet's outer plane of atoms, in a hollow, with 3 Se at 3.48 (×2) and 3.50 Å."}], "run_times": ["r²SCAN+rVV10 single point in our DFT code (48 atoms): 16 s on 4 vCPUs (AMD EPYC).", "r²SCAN+rVV10 rough relaxations of the search, up to eight in turn, in our DFT code, 18 runs (49 atoms): 288 to 9,422 s each on 4 vCPUs (AMD EPYC 9755).", "relaxations with a learned potential, and not DFT (49 atoms): 2 s on one shared H100.", "r²SCAN+rVV10 single point in our DFT code, 5 runs (108 to 109 atoms): 33 to 210 s each on 16 vCPUs (AMD EPYC, AMD EPYC 9755).", "r²SCAN+rVV10 relaxation in our DFT code, 11 runs (109 atoms): 86 to 570 s each on 16 vCPUs (AMD EPYC 9755).", "HSE06 single point in our DFT code (108 atoms): 14 s on one H200.", "HSE06 relaxation in our DFT code, 11 runs (109 atoms): 13 to 37 s each on one H100.", "HSE06 search for a lower electronic state in our DFT code, 4 runs (109 atoms): 32 to 55 s each on one H100.", "r²SCAN+rVV10 search for a lower electronic state in our DFT code, 4 runs (109 atoms): 328 to 693 s each on 16 vCPUs (AMD EPYC 9755).", "screened hybrid single point in our DFT code (108 atoms): 34 s on one H200.", "screened hybrid single point with a search for a lower electronic state in our DFT code, 3 runs (109 atoms): 75 to 93 s each on one H100.", "rev-vdW-DF2 single point in our DFT code (108 atoms): 26 s on 16 vCPUs (AMD EPYC).", "rev-vdW-DF2 relaxation with a search for a lower electronic state in our DFT code, 3 runs (109 atoms): 245 to 306 s each on 16 vCPUs (AMD EPYC 9755).", "r²SCAN+rVV10 spin–orbit single point in our DFT code (108 atoms): 15 s on one H200.", "r²SCAN+rVV10 spin–orbit single point with a search for a lower electronic state in our DFT code, 3 runs (109 atoms): 34 to 60 s each on one H100."]}